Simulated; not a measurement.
{"formula": "U2NpN6", "space_group": "C2/m", "property": "relaxed structure and formation energy", "method": {"name": "r²SCAN", "program": "dft", "known_error": "On compounds of Pa to Cm in our tests, with or without rVV10, it missed over 50 measured formation enthalpies by 0.07 to 0.08 eV per atom and 147 volumes by 2.2% on average."}, "notes": ["A learned potential took the relaxation's first steps, and DFT finished it. No distortion of lower symmetry was looked for, except any that an order of spins or orbitals brings, so the crystal may be unstable against one.", "The values with spin–orbit coupling rest on a further run, with no atom moved and the spins started along c. All the others leave it out. With Pa to Cm we haven't tested the coupling's effect on the formation energy against measurement, and it can differ much between functionals and between programs.", "The hull is built from a list of measured and predicted phases of these elements, in the same method. Most of those were relaxed by a learned potential and then loosely by DFT, which in a few left the potential's cell as it was.", "In our tests the cohesive energies of Th to Cm missed by up to 1 eV per atom.", "A label such as N1 counts that element's sites, in the structure's order.", "Our list of phases has no other structure of this formula, so none was compared.", "A partly filled 5f shell has several states in r²SCAN, and a calculation can end in one that is up to 0.1 eV per atom above the lowest, with another gap and another ranking of the magnetic orders. An order of the 5f electrons can distort a crystal far more here than it really does: in our tests it strained a cubic one by 3.5%. In our tests against measurement, r²SCAN bound U₂N₃ too strongly, by 0.12 to 0.15 eV per atom, though it had UN's formation energy right.", "The moments on neptunium are the spins alone, without the orbital moment, which opposes the spin and is usually as large or larger. The real moments on neptunium, and their order, may be quite different, or they may vanish.", "Uranium and neptunium have no stable isotopes, so this crystal is radioactive.", "Its two gaps alone don't show whether spin–orbit coupling has inverted the bands.", "r²SCAN can choose the wrong magnetic order, or give one to a crystal that really has none."], "structure": {"cell": {"a": 12.169, "b": 3.73, "c": 5.275, "beta": 113.74}, "sites": [["U", "4i", 0.3341, 0, 0.3379], ["Np", "2a", 0, 0, 0], ["N", "4i", 0.1612, 0, 0.9378], ["N", "4i", 0.1728, 0, 0.4506], ["N", "4i", 0.4922, 0, 0.7422]], "relaxed_in": "r²SCAN", "before_relaxation": {"source": "a calculated one from the Alexandria database", "space_group": "Immm", "cell": {"a": 3.722, "b": 5.261, "c": 11.152}, "sites": [["U", "4i", 0, 0, 0.3338], ["Np", "2a", 0, 0, 0], ["N", "4h", 0, 0.2518, 0.5], ["N", "8l", 0, 0.2489, 0.1657]]}}, "values": {"formation_energy_eV_per_atom": -1.415, "energy_above_hull_meV_per_atom": 59, "cohesive_energy_eV_per_atom": 6.31, "band_gap_eV": 0.15, "gap_is_direct": false, "least_direct_gap_eV": 0.35, "density_g_per_cm3": 12.08, "volume_Å3_per_atom": 12.18, "magnetic_order": "ferromagnetic", "kind_of_order_is_decided_in_this_method": true, "net_moment_μB_per_formula_unit": 1.0, "formation_energy_with_spin_orbit_eV_per_atom": -1.479, "band_gap_with_spin_orbit_eV": 0.08, "dimensions_of_bonding": 3, "is_polar": false, "nearest_neighbours_Å": {"Np–N": 2.11, "U–N": 2.19}, "neighbours": {"U": "8 N at 2.19 to 2.38 Å, 7 U at 3.66 to 3.81 Å and 5 Np (2 at 3.69, 1 at 3.72 and 2 at 3.75 Å) [UN₈ cube]", "Np": "8 N (2 at 2.11, 4 at 2.29 and 2 at 2.46 Å), 10 U (4 at 3.69, 2 at 3.72 and 4 at 3.75 Å) and 2 Np at 3.73 Å [NpN₈ cube]", "N1": "1 Np at 2.11 Å and 3 U (1 at 2.30 and 2 at 2.38 Å)", "N2": "3 U (2 at 2.19 and 1 at 2.27 Å) and 1 Np at 2.46 Å", "N3": "2 U at 2.22 and 2.32 Å and 2 Np at 2.29 Å"}, "lowest_mixture_of_other_formulas": [{"formula": "UN2", "space_group": "Fm-3m", "share_of_atoms": 0.611, "formation_energy_eV_per_atom": -1.558, "structure_is_from": "the Materials Project"}, {"formula": "UNp6N12", "space_group": "R-3", "share_of_atoms": 0.352, "formation_energy_eV_per_atom": -1.48, "structure_is_from": "Alexandria"}, {"formula": "N2", "space_group": "Pa-3", "share_of_atoms": 0.037, "formation_energy_eV_per_atom": -0.016, "structure_is_from": "the Materials Project"}], "energy_above_that_mixture_meV_per_atom": 59}, "notes_on_the_results": {"notes": ["The crystal's relaxation began in space group Immm with 9 atoms in the primitive cell, and didn't keep that symmetry.", "Through its 8 N, U shares edges with 7 U and 5 Np. Through its 8 N, Np shares edges with 10 U and 2 Np.", "The formation energy is relative to α-U, α-Np and N₂ molecules.", "The band gap is indirect, from a point near k = (0.69, 0, 0.24) to the zone-boundary point k = (0.5, 0.5, −0.5). Both edges of the gap belong to the majority spin. The least direct gap within one spin lies at a point near k = (1.14, 0, −0.16). r²SCAN puts the filled 5f levels of neptunium too high and the empty ones too low, so the real gap may be much wider than r²SCAN's. Here k is in the reciprocal axes of the conventional cell."]}, "run_times": {"relaxation_and_ground_state": ["The learned potential PET-OMat, first guess at the structure, which DFT may not use (9 atoms): 9 s on 4 vCPUs (AMD EPYC).", "r²SCAN single point, 9 runs (9 atoms): from 9 s (320 k-points, light settings) to 3.2 min (480 k-points, spin-polarised, light settings) on 4 vCPUs, summing to 10 min.", "r²SCAN single point, 18 runs (spin-polarised): from 33 s (9 atoms, 576 k-points, light settings) to 4.3 min (36 atoms, 256 k-points) on 16 vCPUs, summing to 35 min.", "r²SCAN single point, 3 runs (36 atoms, spin-polarised, light settings): from 3.6 min (144 k-points) to 13 min (120 k-points) on 32 vCPUs, summing to 26 min.", "r²SCAN relaxation, 4 runs (spin-polarised): from 98 s (9 atoms, 360 k-points, 6 steps) to 18 min (36 atoms, 90 k-points, 15 steps) on 16 vCPUs (Intel Xeon), summing to 34 min.", "r²SCAN relaxation, unconverged (36 atoms, 90 k-points, spin-polarised, 28 steps): 34 min on 16 vCPUs (Intel Xeon).", "r²SCAN single point with band energies, 3 runs (9 atoms, 360 k-points, spin-polarised): from 15 s (bands at 33 k-points) to 38 s (bands at 10 k-points) on 16 vCPUs, summing to 74 s.", "r²SCAN single point with band energies (9 atoms, 120 k-points, bands at 20 k-points, spin-polarised): 87 s on 4 vCPUs (Intel Xeon).", "r²SCAN+SOC single point with band energies, 2 runs (9 atoms, 120 k-points): 71 s (with a search for the band edges over many further k-points) and 81 s (bands at 20 k-points) on 16 vCPUs.", "Together these used 43 vCPU-hours."]}}